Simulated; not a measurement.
{"fragment": "SiH3SiH2", "formula": "Si2H5", "face": "CoSi₂(110)", "about": "Part of a network of reactions for the thermal atomic layer deposition of CoSi2 on itself. The slab was cut from the crystal at rev-vdW-DF2's lattice (a = 5.349 Å), and is 7.6 Å thick, with its lowest 60% of atoms held and Co and Si outermost. In rev-vdW-DF2 its surface energy is 16% above that of the lowest face that was tried, (111), at chemical potentials midway between those of the film's equilibria with its two neighbouring solids. In rev-vdW-DF2's tests of this slab with Cl, CO and an adatom, a finer k-mesh than the energies' moved an energy of adsorption by up to 0.03 eV (1.8%), a wider cell (where the site was the same) by 0.02 eV (1.3%), and more held layers by 0.03 eV (1.8%), where the percentages are of those energies' mean size.", "method": "Plane-wave PAW DFT. rev-vdW-DF2 made the structures and vibrations, from starts that learned potentials proposed, and r²SCAN+rVV10, optB88-vdW and RPBE are single points on those structures. optB88-vdW is close kin to rev-vdW-DF2, so their agreement shows little, and RPBE has no dispersion, so it binds large fragments too weakly. A star marks what is adsorbed. Each fragment is alone in its cell on a clean face, where a film that grows is crowded and rough. Energies are electronic, with no zero-point energy unless they say so. The slab is Co30Si60, with its lowest 54 atoms held, in a cell of 1.21 nm² by 25 Å, with a dipole correction. Its k-mesh is 2×2 shifted for structures and 3×3 shifted for energies, which are extrapolated from a Gaussian smearing of 0.2 eV. Each energy had a search for lower electronic states. rev-vdW-DF2's also tested for a magnet, and the other methods have spin only where it found one. Free molecules and solids were relaxed in rev-vdW-DF2 too, in cells and meshes of their own, and each method has one cutoff for them and the slab. Atoms count as bonded within 1.22 times the sum of their covalent radii plus 0.1 Å, and hollows of different stacking aren't told apart. Wavenumbers are with the slab held still, so by the reduced mass the stretch of a bond to one of its atoms is too low, by up to about half where that atom is much the lighter.", "search": "The learned potential PET-MAD relaxed 40 starts, which were made by docking it at random sites. It then tried 16 changes to the lowest. Another learned potential relaxed 96 more starts. DFT relaxed 6 of the proposed structures.", "known_errors": ["Against 9 binding energies of H, O and small molecules on Ru, Rh and Ir, derived from measurements, the mean absolute error was 0.33 eV (29% of the mean size) in rev-vdW-DF2, 0.49 (43%) in r²SCAN+rVV10, 0.33 (29%) in optB88-vdW and 0.29 (25%) in RPBE. In rev-vdW-DF2, all of them were too strong. RPBE's error is mostly that of NH₃ and two alkanes, which it binds too weakly or not at all. In rev-vdW-DF2, 7 differences between them of over 0.2 eV (0.61 on average) were 25% off, and 100% had the right sign. So rev-vdW-DF2 missed our pass mark (0.2 eV and 25%, with differences under 50% off and 85% right in sign). Trends between faces are barely tested. No measured case had a halogen, a precursor or a large ligand, or was on Mo or a compound.", "A random 75 early fragments were searched again, about three times as hard and from another seed. In rev-vdW-DF2 that found a state over 0.1 eV lower (3% of a mean formation energy) in 6 of them, by at most 0.8 eV. The larger ones among them had had about 50 to 65 starts on PET-MAD, where later ones have 112."], "first_starts_that_became_something_else_on_PET-MAD": {"SiH2SiH* + 2 H*": 10, "SiH2SiH2* + H*": 6, "2 SiH2* + H*": 3}, "formation_energy_eV": {"reaction": "2 SiH4(g) → SiH3SiH2* + 1.5 H2(g)", "rev-vdW-DF2": -1.71, "r²SCAN+rVV10": -2.04, "optB88-vdW": -1.49, "RPBE": -0.9, "range": "1.14 eV, 74% of their mean size (0.55 eV without RPBE)", "signs": "agree"}, "in_rev-vdW-DF2": {"bonded": "Si to 1 Co and 1 Si; H to 1 Co (×2); Si to 1 Co and 2 Si", "bonds_to_the_slab_Å": {"Si1–Si(s)": [2.34], "Si1–Co(s)": [2.37], "H2–Co(s)": [1.59], "Si4–Co(s)": [2.34], "Si4–Si(s)": [2.87, 2.91], "H6–Co(s)": [1.53]}, "own_bonds_Å": {"Si1–H2": 1.75, "Si1–H3": 1.5, "Si1–Si4": 2.41, "Si4–H5": 1.5, "Si4–H7": 1.51}, "bader_charge_e": -0.01, "bader_charges_e": {"Si1": 0.93, "H2": -0.41, "H3": -0.61, "Si4": 1.6, "H5": -0.64, "H6": -0.26, "H7": -0.63}, "work_function_eV": {"clean": 5.09, "with_it": 5.05}, "d_band_centre_of_the_bonded_atoms_when_clean_eV": -1.17, "largest_move_of_a_slab_atom_Å": 0.23, "wavenumbers_cm-1": "119 152 159 234 287 339 379 428 439 472 523 655 675 730 892 964 1607 1810 2052 2081 2085", "poses_and_their_eV_above_it_on_the_structures_mesh": [["Si to 1 Co and 1 Si; H to 1 Co (×2); Si to 1 Co and 2 Si", 0.0], ["Si to 1 Co and 1 Si (×2); H to 1 Si", 0.27], ["Si to 1 Co and 1 Si; Si to 2 Co and 2 Si; H to 1 Co", 0.3], ["Si to 1 Co and 1 Si; H to 1 Co", 0.58], ["Si to 1 Co and 1 Si; H to 1 Co", 0.61], ["Si to 2 Si; Si to 2 Co and 2 Si; H to 1 Co (×2)", 0.8]], "structure_Å": "Si1 0.00 0.00 1.81; H2 -1.74 0.23 1.75; H3 -0.18 -0.82 3.06; Si4 2.02 1.30 2.10; H5 1.69 2.50 2.94; H6 3.76 1.90 1.63; H7 2.67 0.32 3.04; Co(s) -1.70 0.11 0.17; Si(s) 0.22 -1.44 -0.02; Co(s) 3.28 1.73 0.18; Si(s) 1.40 3.13 -0.02; Si(s) 2.72 -0.51 -0.07"}, "notes_on_the_results": {"doubts": ["It is 0.27 eV higher in rev-vdW-DF2 in the lowest pose found with no bond past the usual limit."]}, "run_times": ["a search for a fragment's poses with the learned potential PET-MAD (97 atoms): 432 s on 16 vCPUs (Intel Xeon).", "relaxations with a learned potential, and not DFT (97 atoms): 13 s on one shared H100.", "rev-vdW-DF2 relaxation of a slab, 7 runs (90 to 97 atoms): 25 to 140 s each on 16 vCPUs (AMD EPYC).", "rev-vdW-DF2 single point on a slab, with a search for lower electronic states, 3 runs (90 to 97 atoms): 59 to 470 s each on 16 vCPUs (AMD EPYC, Intel Xeon).", "r²SCAN+rVV10 single point on a slab, with a search for lower electronic states, 2 runs (90 to 97 atoms): 132 to 247 s each on 16 vCPUs (AMD EPYC).", "optB88-vdW single point on a slab, with a search for lower electronic states, 2 runs (90 to 97 atoms): 36 to 154 s each on 16 vCPUs (AMD EPYC, Intel Xeon).", "RPBE single point on a slab, with a search for lower electronic states, 2 runs (90 to 97 atoms): 36 to 38 s each on 16 vCPUs (AMD EPYC).", "rev-vdW-DF2 force constants of an adsorbate by finite differences in the DFT code, 2 runs (97 atoms): 194 to 813 s each on 16 vCPUs (AMD EPYC, Intel Xeon)."]}